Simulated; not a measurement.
{"formula": "Ni4AlSi3", "space_group": "R3", "property": "optical response and colour of a metal", "method": {"name": "r²SCAN", "program": "dft", "known_error": "In our tests on 21 metals, its reflectance near 633 nm missed the measured one by 4 percentage points in the median, but by 19 to 28 in copper, TiN and AuAl₂, and in an earlier test by 38 in VN."}, "notes": ["The spectrum is that of independent particles, without local fields or spin–orbit coupling. The free electrons' damping isn't calculated, but taken as 0.1 eV. The transitions between bands are smeared by 0.1 eV, and their lifetimes, which would smooth peaks and dips, are left out.", "A reflectance is a flat surface's at normal incidence, and the colour is that of its mirror reflection in daylight. They and ε are means over polarisations. The film is free-standing and has that mean ε, and the sunlight is AM1.5G. The sphere is far smaller than the wavelength, and a value for a range is a mean over photon energy.", "The lowest plasmon is taken as the first energy at which ε₁ rises through zero with an ε₂ under 2, or under 5 if that zero is sharp. The strongest peak of energy loss can lie far higher. Over 8 eV ε₁ often grazes zero, so the plasmon can be many eV wide, and another zero could have counted. Its energy hasn't been tested against measurement."], "values": {"unscreened_plasma_energy_of_free_electrons_eV": 3.12, "polarisation_of_plasmon_and_onset": "none, as they are those of the mean ε", "lowest_plasmon_eV": 20.86, "interband_onset_eV": null, "reflectance_percent": {"450 nm": 54, "550 nm": 55, "633 nm": 55, "650 nm": 54}, "permittivity_at_633_nm": {"ε1": 5.4, "ε2": 26}, "interband_ε2": {"0.5 eV": 34, "0.75 eV": 34, "1 eV": 29, "1.25 eV": 31, "1.5 eV": 32, "2 eV": 26, "3 eV": 12, "5 eV": 11}, "colour_CIELAB": {"L*": 79, "a*": -2, "b*": 1, "C*": 2}, "sunlight_absorbed_by_an_opaque_piece_percent": 45, "daylight_through_a_10_nm_film_percent": 18, "width_of_hyperbolic_range_eV": 0.0, "absorption_of_a_small_sphere_in_water_um2_per_um3": {"400 to 700 nm": 14, "700 to 1350 nm": 3.9}, "mean_interband_ε2_from_800_to_2500_nm": 32}, "structure": {"cell": {"a": 6.287, "c": 7.885}, "sites": [["Ni", "3a", 0, 0, 0], ["Ni", "9b", 0.0249, 0.2612, 0.4574], ["Al", "3a", 0, 0, 0.6924], ["Si", "9b", 0.0982, 0.7041, 0.8954]], "relaxed_in": "r²SCAN", "starting_structure": "a calculated one, made by putting other elements into a structure from the Materials Project or the Crystallography Open Database and relaxing it with the learned potential PET-OMat"}, "ground_state": {"method": "r²SCAN", "program": "dft", "energy_above_hull_meV_per_atom": 39, "magnetic_order": "none"}, "notes_on_the_results": {"notes": ["The mean ε₁ first rises through zero at 0.49 eV, but with an ε₂ of 41 that is too damped to count as a plasmon. The lowest zero that is sharp, or has little loss, is the plasmon at 20.86 eV.", "Up to 8 eV, the mean ε₂ of the transitions between bands has a local peak of 15 at 6.0 eV. It is already over 1 at 0.3 eV, the lowest energy that is looked at, so no onset is given. A clear window, in which it stays under 1 just above the plasmon, is looked for only where the plasmon lies under 5 eV.", "At 633 nm, depending on the polarisation, it reflects 56% across c and 53% along c, a contrast of 3 points.", "The absorption of a small sphere of it in water has no strong, clear peak between 0.5 and 5 eV, but rises to 38 μm² per μm³ by 5 eV. The sphere's plasmon needs ε₁ near −3.5 and a small ε₂.", "From 1.51 eV to 1.70 eV, ε₁ is negative for one polarisation and positive for another, and that is the widest of several such stretches. But to count as hyperbolic it has to be larger in size than ε₂ in both, and no such range is 0.05 eV wide. Within that stretch it comes nearest at 1.60 eV, where ε is 8.7 + 28i across c and −2.9 + 28i along c."]}, "run_times": {"this_property": ["r²SCAN single point with independent-particle optics (8 atoms, 686 k-points, 94 bands, k·p interpolation between the k-points): 1.8 min on 4 vCPUs (AMD EPYC)."]}}